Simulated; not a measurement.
{"formula": "Mg2HgCdS4", "space_group": "I-42m", "property": "doping limits", "method": {"name": "r²SCAN supercells of the charged native defects, at one k-point, corrected for their size, and set against HSE06's band edges", "program": "VASP 6.6.1, with our DFT code for the band edges and the permittivity, and pydefect 0.10.1 for the correction", "known_error": "Where two crystals' limits differed by 0.75 eV or more, the one with the lower value had reached the higher measured carrier density in 26 of 26 p-type pairs, mostly against three oxides, and 36 of 47 n-type ones, and in wide gaps the limits can be too hopeful by 0.7 eV or more."}, "notes": ["A limit is the Fermi level at which the first of these native defects costs nothing, and says nothing of whether a dopant dissolves or is shallow.", "The remaining notes are on the crystal's structure and ground state.", "The gap in r²SCAN is typically 20 to 30% too narrow, by our tests."], "structure": {"cell": {"a": 5.799, "c": 11.475}, "sites": [["Mg", "4d", 0, 0.5, 0.25], ["Hg", "2a", 0, 0, 0], ["Cd", "2b", 0, 0, 0.5], ["S", "8i", 0.2479, 0.2479, 0.3673]], "relaxed_in": "r²SCAN", "starting_structure": "a calculated one from the Alexandria database"}, "values": {"host_band_gap_eV": 2.58, "p_type_limit_above_valence_band_eV": 0.34, "n_type_limit_below_conduction_band_eV": -0.1, "growth_for_these_limits": "the best for each doping"}, "ground_state": {"method": "r²SCAN", "program": "our DFT code", "energy_above_hull_meV_per_atom": 27, "magnetic_order": "none"}, "notes_on_the_results": {"notes": ["The limits are from vacancies of Mg, Hg, Cd and S; interstitial Mg, Hg, Cd and S; the antisites S on Mg, S on Hg, S on Cd, Mg on S, Hg on S and Cd on S. Net charges are in brackets, with any spin. With its electrons paired, each is taken at its usual charges, or, if it has none, at growing charges of both signs, up to one that is too great for it, and beyond 4 only as far as its ions' full charges lead. Unpaired electrons are tried where one of those states has a level for them. A listed state needn't be the defect's stable one anywhere in the gap, and at a high charge may include carriers that the host traps beside it. The supercell has 48 atoms, and its images lie 10.8 Å apart. There, at one mean-value k-point, away from Γ, VASP relaxed 71 defect structures with PBEsol, and then, with r²SCAN, each defect's best at each charge that it held. A relaxation stops, often at its first step in the second functional, once it is predicted to gain under 4 meV more in the first or 8 meV in the second, and that gain is counted. One that runs out of steps may have up to 50 meV left. The size correction (after Kumagai and Oba) uses a static permittivity of 8.8 to 9.6 by axis.", "Aligned by the mean electrostatic potential, HSE06's valence-band top lies 0.40 eV below r²SCAN's, and its conduction-band bottom 0.16 eV above r²SCAN's, whose gap is 2.02 eV with the supercell's settings. These values leave out spin–orbit coupling, which hardly changes the ground state's gap. The chemical potentials are bounded by the crystal's competing phases, calculated in our DFT code with r²SCAN at 0 K. Any lower form of its own formula is ignored. These energies put the crystal 27 meV per atom above its competing phases of other formulas, which is within the functional's error, so it is taken as level with them, which narrows the chemical potentials' range or fixes them.", "p-type limit: 0.34 eV, counted from the valence-band top into the gap. With the Fermi level there, interstitial Mg (2+) costs nothing. This is with chemical potentials, counted from the elements at 0 K, of −3.35 eV for Mg, −0.48 eV for Hg, −1.62 eV for Cd and 0.00 eV for S, in equilibrium with elemental S, solid CdS from the Materials Project, solid HgS from the Materials Project and solid MgS from the Materials Project.", "In that growth, with the Fermi level at the valence-band top, the formation energies, in the order in which the donors would pin it, are −0.68 eV for interstitial Mg (2+), −0.34 eV for interstitial Cd (2+), −0.24 eV for interstitial Hg (2+), 0.14 eV for the S vacancy (2+), 0.57 eV for S on Mg (3+, spin 1/2), 0.39 eV for Hg on S (2+), 0.41 eV for S on Mg (2+), 0.73 eV for S on Cd (3+, spin 1/2), 1.05 eV for Hg on S (4+), 0.87 eV for Hg on S (3+, spin 1/2), 1.17 eV for S on Mg (4+), 1.21 eV for Cd on S (4+), 0.62 eV for S on Cd (2+), 1.24 eV for Mg on S (4+), 1.40 eV for S on Cd (4+), 1.54 eV for Cd on S (3+, spin 1/2), 1.90 eV for Mg on S (3+, spin 1/2), 1.28 eV for S on Hg (2+), 0.98 eV for S on Mg (+, spin 1/2), 1.98 eV for Mg on S (2+), 2.03 eV for Cd on S (2+), 1.29 eV for S on Cd (+, spin 1/2), 1.46 eV for S on Hg (+, spin 1/2), 1.71 eV for interstitial Hg (+, spin 1/2), 2.36 eV for Hg on S (+, spin 1/2) and 3.58 eV for Cd on S (+, spin 1/2). Where a defect costs more at a greater charge, by these energies it never takes that charge with the Fermi level in the gap. Interstitial Mg (2+) has 4 S at 2.40 Å.", "n-type limit: −0.10 eV, counted from the conduction-band bottom into the gap, and so inside the band. Only with the Fermi level there would the Mg vacancy (2−) cost nothing. In a gap this wide, the error in that edge leaves it open whether n-type doping is hindered. This is with chemical potentials, counted from the elements at 0 K, of −2.87 eV for Mg, 0.00 eV for Hg, −1.14 eV for Cd and −0.48 eV for S, in equilibrium with elemental Hg, solid CdS from the Materials Project, solid HgS from the Materials Project and solid MgS from the Materials Project.", "In that growth, with the Fermi level at the conduction-band bottom, the formation energies, in the order in which the acceptors would pin it, are 0.21 eV for the Mg vacancy (2−), 0.25 eV for the Cd vacancy (2−), 0.40 eV for the Hg vacancy (2−), 1.75 eV for S on Mg (2−), 2.25 eV for interstitial S (2−), 2.87 eV for the S vacancy (2−), 2.05 eV for the Mg vacancy (−, spin 1/2), 2.05 eV for the Cd vacancy (−, spin 1/2), 2.16 eV for the Hg vacancy (−, spin 1/2), 2.26 eV for S on Mg (−, spin 1/2), 2.51 eV for the S vacancy (−, spin 1/2), 2.79 eV for interstitial S (−, spin 1/2) and 5.80 eV for Cd on S (2−). Where a defect costs more at a greater charge, by these energies it never takes that charge with the Fermi level in the gap. For a lower form of interstitial S (2−), S on Mg (4−), Mg on S (2−), Mg on S (4−) and Cd on S (4−) there is only a rough estimate from PBEsol, by which each would pin the Fermi level later. Around the Mg vacancy (2−), its 4 nearest S (at first 2.45 Å away) move about 0.05 Å inwards.", "HSE06 often falls short in a gap this wide. DD-RSH-CAM, a hybrid whose exact exchange follows the crystal's screening in r²SCAN, puts the band edges 3.3 eV apart, by our DFT code and without spin–orbit coupling. With its edges in place of HSE06's, the same defects would give a p-type limit of 0.77 eV and an n-type limit of 0.16 eV. In our tests on four oxides and nitrides, published n-type limits lay within about 0.2 eV of DD-RSH-CAM's, and three p-type ones between the two hybrids'.", "S on Hg (4+) and S on Hg (3+) are left out, since each doesn't hold that charge here, and takes electrons from the valence band or from distant atoms. Hg on S (2−), Hg on S (−) and Cd on S (−) are left out, since each doesn't hold that charge here, and gives electrons to the conduction band or to distant atoms. Whether a defect holds a charge was tested only in PBEsol or r²SCAN, so a state that is left out might be held with the Fermi level between r²SCAN's band edge and HSE06's. Both limits lie beyond r²SCAN's own band edges, so such a state could pin the Fermi level sooner. A hole or an electron in a wide orbital that is made of a band's own states is taken to move with that band's edge from r²SCAN to HSE06. The formation energies above include that change, which is 0.40 eV for the Mg vacancy (−, spin 1/2), 0.40 eV for the Hg vacancy (−, spin 1/2) and 0.40 eV for the Cd vacancy (−, spin 1/2)."]}, "run_times": {"this_property": ["Our DFT code, r²SCAN single point (8 atoms, 75 k-points): 7 s on 4 vCPUs (AMD EPYC).", "Our DFT code, HSE06 single point with band energies (8 atoms, 75 k-points, bands at 1 k-point): 42 s on 16 vCPUs (AMD EPYC).", "Our DFT code, r²SCAN single point with band energies (8 atoms, 5×5×5 k-mesh, bands at 4 k-points): 7 s on 4 vCPUs (AMD EPYC).", "Our DFT code, r²SCAN DFPT Γ-point phonons, permittivity and Born charges with their ground state (8 atoms, 75 k-points, further k-points of its own for the field's response): 22 s on 16 vCPUs (AMD EPYC).", "pydefect, finite-size charge corrections, 110 runs: 1 to 4 s each on 4 vCPUs, summing to 6.6 min.", "Our DFT code, r²SCAN DFPT permittivity and Born charges with their ground state (8 atoms, 75 k-points, further k-points of its own for the field's response): 40 s on 4 vCPUs (AMD EPYC).", "Our DFT code, RPA@r²SCAN dielectric matrix at one q-point with its ground state (8 atoms, 4 k-points, 805 empty bands, 150 eV screening cutoff): 18 s on 16 vCPUs (AMD EPYC).", "Our DFT code, DD-RSH-CAM single point (8 atoms, 75 k-points): 39 s on 16 vCPUs (AMD EPYC).", "Our DFT code, DD-RSH-CAM's screened stand-in single point with band energies (8 atoms, 75 k-points, bands at 1 k-point): 50 s on 16 vCPUs (AMD EPYC).", "Its runs, timed or not, include those on the perfect crystal, and any on an element, but not those behind its hull of competing phases."]}}